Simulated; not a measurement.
{"formula": "Sr3Fe2MoO9", "space_group": "C2/m", "property": "magnetic ground state among collinear orders", "method": {"name": "r²SCAN+U (U = 2.5 eV on Fe and 2.7 eV on Mo)", "program": "dft", "known_error": "On oxides and halides with a U in our tests, it told rightly whether a magnet has a net moment or is an antiferromagnet in 158 of 184, missed measured ordered moments by 0.3 μB on average, and gave an order to 10 of 11 that really have none. Its competing phases and elements may have used any of our builds. Put on one zero, their energies agreed within 0.13 meV per atom in nine of ten, but about one magnetic run in fifty ended in another state."}, "notes": ["The moments are spins alone, and a site's is that within a sphere whose radius is about 0.4 of its atom's shortest bond.", "A label such as Fe1 counts that element's sites, in the structure's order.", "In our tests on oxides, the gap in r²SCAN with a U missed measured ones by 0.5 eV on average, and was about as often too wide as too narrow."], "caution": "Some of these results are doubtful; see the notes after them.", "structure": {"cell": {"a": 17.563, "b": 7.934, "c": 5.549, "beta": 108.28}, "sites": [["Sr", "4g", 0, 0.2345, 0], ["Sr", "8j", 0.1598, 0.2417, 0.6571], ["Fe", "2c", 0, 0, 0.5], ["Fe", "2d", 0, 0.5, 0.5], ["Fe", "4i", 0.164, 0, 0.1633], ["Mo", "4i", 0.3325, 0, 0.8351], ["O", "4h", 0, 0.2555, 0.5], ["O", "4i", 0.0777, 0, 0.3046], ["O", "4i", 0.094, 0, 0.8226], ["O", "4i", 0.2424, 0, 0.5354], ["O", "4i", 0.2662, 0, 0.0486], ["O", "4i", 0.4017, 0, 0.6267], ["O", "4i", 0.4257, 0, 0.1281], ["O", "8j", 0.1699, 0.2583, 0.1692]], "relaxed_in": "r²SCAN+U (U = 2.5 eV on Fe and 2.7 eV on Mo)", "starting_structure": "a calculated one from the Materials Project"}, "values": {"magnetic_order": "antiferromagnetic", "kind_of_order_is_decided_in_this_method": true, "net_moment_μB_per_formula_unit": 0.0, "site_moments_μB": {"Fe1": [3.89, -3.89], "Fe2": [3.9, -3.9], "Fe3": [3.86, -3.86], "O1": [0.06, -0.06], "O2": [0.07, -0.07], "O3": [0.08, -0.08], "O4": [0.04, -0.04], "O5": [0.04, -0.04], "O6": [0.07, -0.07], "O7": [0.06, -0.06], "O8": [0.07, -0.07]}, "list_of_orders": [{"order": "the ground state's order (spins opposed in all of the Fe1–Fe3 pairs at 3.91 Å, all of the Fe1–Fe2 pairs at 3.98 Å and 1/5 of the Fe2–Fe3 pairs at 5.58 Å)", "energy_meV_per_magnetic_atom": -173}, {"order": "spins opposed in all of the Fe1–Fe3 pairs at 3.91 Å, all of the Fe1–Fe2 pairs at 3.98 Å and none of the Fe2–Fe3 pairs at 5.58 Å", "energy_meV_per_magnetic_atom": -166}, {"order": "spins opposed in all of the Fe1–Fe3 pairs at 3.91 Å, none of the Fe1–Fe2 pairs at 3.98 Å and all of the Fe2–Fe3 pairs at 5.58 Å", "energy_meV_per_magnetic_atom": -131}, {"order": "parallel spins", "energy_meV_per_magnetic_atom": 0}]}, "ground_state": {"method": "r²SCAN+U", "program": "dft", "energy_above_hull_meV_per_atom": 1}, "notes_on_the_results": {"notes": ["By their coarse meshes of k-points, the list's energies can be several meV off.", "Spins are opposed in all of the Fe1–Fe3 pairs at 3.90 Å and in all of the Fe1–Fe2 pairs at 3.97 Å. The pairs that O bridges at over 140° are Fe–O–Fe at 3.90 Å (167 to 172°) and 3.97 Å (180°), all opposed.", "This is the lowest state found from 19 collinear starts. The list's distances and energies, per Fe, are from rougher runs with fewer k-points, on the structure relaxed from parallel spins. With the two compared states relaxed and with the full k-points, this state lies 177 meV per Fe below parallel spins. The list leaves out further states, from −124 up."]}}